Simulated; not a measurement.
{"material": "amorphous SiO₂/largely crystalline HfO₂ with an oxide layer of 50% Ca and 50% La", "family": "dipole layers between amorphous silica and largely crystalline hafnia", "design": {"dopant": "Ca", "codopant": "La", "share": 50}, "added_cations_1e14_per_cm2": {"Ca": 3.63, "La": 3.63}, "method": "Learned potentials made this structure. NEP89 quenched the two films, and PET-MAD relaxed them, and then, with every mass set to 25 u, melted the middle of the stack at 5000 K, held it at 3200 K for 4.5 ps, cooled it to 1400 K in 9 ps and then to 100 K, and relaxed it. r²SCAN at 500 eV (PAW, Γ point, dipole correction) then relaxed it for up to 12 steps, towards 0.12 eV/Å. Atoms tagged 0 stayed where the potentials put them, and those tagged 2 moved as one body. The undoped stacks' and crystalline oxides' values were calculated beforehand in the DFT code, with the same PAW files. A threshold shift is the vacuum step of a blank, which is the same stack with a layer of HfO₂, less this stack's.", "check_against_measurements": "This method missed its check: for six elements, differences between mean shifts were 0.32 V off, where 0.25 was allowed and predicting no change gives 0.44. That supports a large change's direction, and not its size. The other quantities are unchecked. No measured shift was compared for Ca.", "limits": "There is no silicon channel, gate metal or fixed charge, and the layer was put at the interface by hand. The potentials have no explicit long-range electrostatics. PET-MAD's energies favour large dipoles more than r²SCAN's do, so it probably exaggerates differences between layers. The slab's free faces can set its gap. The melt's height is fixed by an assumed volume for each oxide, which the added thickness mostly repeats.", "note": "This is one small glass. Its step scatters from glass to glass by 0.6 to 1.2 V, depending on the layer, so only the mean of many is a prediction. A state's shares are as the DFT code divides it among the atoms, and another division would give other shares.", "zero_of_the_shifts": "The blank only adds HfO₂ to HfO₂, which should shift nothing, yet its vacuum step lies 0.26 ± 0.05 V from that of the stack with no layer, for an unknown cause. So the zero of these shifts is unsure by about that much, and those from the blank were mostly more negative than the measured ones.", "threshold_shift_of_all_cells_V": {"mean": -0.722, "standard_error": 0.076, "cells": 127, "mean_from_the_stack_with_no_layer": -0.454}, "r2SCAN": {"vacuum_step_hafnia_less_silica_eV": -1.062, "slab_gap_eV": 3.981, "highest_filled_state_shares": {"Si": 0.0, "O": 0.9, "Hf": 0.04, "Ca": 0.01, "La": 0.05}, "lowest_empty_state_shares": {"Si": 0.0, "O": 0.41, "Hf": 0.45, "Ca": 0.0, "La": 0.14}, "threshold_shift_V": -0.771, "largest_force_left_eV_per_angstrom": 0.118, "dopants": {"Ca": {"effective_coordination_number": 5.17, "oxygen_bond_angstrom": 2.363, "share_of_its_oxygens_on_Si": 0.55, "share_of_its_oxygens_on_Hf": 0.68}, "La": {"effective_coordination_number": 5.31, "oxygen_bond_angstrom": 2.444, "share_of_its_oxygens_on_Si": 0.5, "share_of_its_oxygens_on_Hf": 0.58}}, "Si_O_Si_bridges": 39, "oxygens_on_one_Si": 18, "O_O_bonds": 0}, "structure_from_the_learned_potentials": {"cell_angstrom": [10.5, 10.5, 29.0], "elements": "Si O O O O Si O Si O O O O O O O O Si O O O O Si Si O Si Si Si Si O O O O O O O O O Si O O O Si Si O O O Si O Si Si Si Si O O Si O O O O O O O Si Si O O Si Si O Si O O Hf O O O Hf O O Hf O Hf Hf Hf O O O Hf Hf Hf O O O O O O O O O O O Hf O Hf Hf O O O Hf Hf O Hf O Hf O O O O O Hf Hf O O O O O Hf O O O O Hf Hf O Hf O O O O O O O Hf Hf O O Ca O O O O La O O La O La O La Ca Ca Ca", "tags": "111110011001101000000000011101110111111111001001100110110110101100000001212111111121211212121212122122221121111111212222212221112212211122221222111111111111111111", "positions_angstrom": [[2.486, 9.841, 10.842], [4.19, 1.588, 13.409], [7.498, 9.891, 12.543], [2.133, 8.302, 10.672], [3.928, 10.364, 10.254], [8.188, 0.898, 6.719], [1.486, 5.811, 5.07], [3.716, 0.062, 13.376], [2.116, 6.306, 12.303], [5.612, 6.841, 7.067], [10.018, 4.666, 8.33], [8.327, 3.503, 9.871], [1.178, 3.681, 13.457], [2.063, 1.444, 7.69], [8.786, 9.167, 10.314], [3.98, 1.221, 5.742], [5.26, 0.381, 6.312], [0.76, 6.857, 7.386], [5.217, 0.581, 7.913], [10.128, 4.132, 5.823], [8.543, 2.496, 7.046], [6.962, 6.324, 7.865], [1.515, 7.2, 5.98], [6.756, 0.891, 5.907], [4.861, 9.972, 9.021], [2.575, 6.714, 10.755], [9.416, 2.359, 10.245], [7.167, 0.755, 16.003], [9.312, 0.175, 5.745], [6.022, 3.263, 10.976], [7.281, 5.594, 11.35], [4.164, 6.692, 10.673], [3.102, 7.544, 6.193], [10.058, 9.999, 12.677], [4.37, 7.047, 13.658], [2.408, 10.461, 12.329], [6.271, 9.412, 9.675], [2.047, 3.906, 14.806], [1.37, 0.131, 10.03], [10.264, 1.719, 9.014], [6.484, 5.332, 9.067], [7.973, 5.581, 12.839], [1.259, 4.335, 5.784], [4.125, 8.691, 8.328], [1.666, 5.856, 9.645], [7.865, 5.227, 7.0], [2.407, 1.551, 6.06], [9.51, 5.108, 12.527], [10.206, 3.68, 12.77], [0.943, 5.465, 8.207], [9.067, 4.085, 7.079], [7.788, 9.166, 9.037], [8.679, 0.187, 15.623], [0.387, 9.993, 7.609], [8.824, 10.154, 11.661], [9.385, 2.699, 13.77], [1.448, 0.438, 5.364], [8.588, 1.176, 11.032], [4.93, 9.724, 12.796], [7.754, 7.709, 8.298], [10.472, 2.938, 11.346], [8.077, 10.421, 8.064], [6.959, 4.354, 10.297], [2.874, 6.479, 13.734], [0.643, 8.482, 5.427], [5.111, 9.277, 5.988], [0.287, 9.986, 5.986], [4.492, 8.036, 6.871], [2.027, 2.975, 5.326], [0.948, 0.635, 8.611], [1.867, 4.512, 7.287], [3.246, 8.616, 17.315], [8.456, 9.708, 22.391], [6.894, 4.552, 16.485], [4.575, 9.701, 23.877], [8.622, 2.618, 20.193], [4.38, 0.899, 19.724], [1.266, 6.695, 18.173], [9.534, 0.236, 18.805], [4.352, 4.382, 19.725], [7.998, 6.656, 20.178], [6.507, 8.128, 20.142], [0.621, 0.946, 23.488], [1.825, 9.02, 15.983], [7.341, 0.959, 22.108], [0.84, 2.308, 18.439], [3.196, 6.019, 20.233], [5.873, 0.954, 23.502], [8.294, 3.729, 15.346], [3.213, 6.192, 22.397], [6.053, 5.146, 19.186], [1.766, 9.694, 23.916], [9.407, 3.067, 16.896], [4.575, 6.195, 23.879], [5.91, 2.201, 19.718], [1.768, 6.191, 23.916], [3.484, 0.988, 17.951], [7.02, 6.207, 23.93], [1.77, 2.692, 23.915], [3.617, 4.023, 17.921], [4.625, 4.451, 21.914], [0.623, 7.944, 23.493], [4.621, 0.949, 21.916], [0.622, 4.444, 23.492], [2.515, 2.541, 17.347], [3.31, 9.746, 20.322], [4.578, 2.703, 23.871], [7.14, 4.47, 13.695], [9.81, 1.135, 17.11], [2.706, 7.805, 19.22], [1.127, 9.01, 19.41], [7.528, 1.012, 19.509], [2.494, 2.454, 15.323], [0.229, 6.197, 16.395], [9.868, 0.958, 21.904], [5.863, 10.085, 19.112], [9.873, 7.952, 21.909], [4.626, 7.943, 21.919], [9.826, 9.707, 23.862], [5.872, 4.454, 23.504], [8.458, 6.207, 22.397], [4.826, 7.732, 19.09], [7.343, 7.955, 22.111], [7.021, 2.705, 23.924], [7.018, 9.705, 23.921], [5.782, 6.979, 16.516], [7.108, 5.997, 17.821], [7.96, 9.609, 20.378], [2.094, 0.944, 22.1], [9.827, 6.202, 23.87], [9.218, 5.871, 17.85], [8.456, 2.708, 22.393], [3.211, 9.695, 22.398], [9.365, 5.421, 15.178], [5.371, 8.722, 17.334], [10.408, 8.21, 16.174], [9.87, 4.456, 21.908], [2.099, 7.942, 22.107], [7.343, 4.461, 22.113], [2.095, 4.443, 22.102], [3.262, 2.626, 20.284], [9.829, 2.704, 23.864], [5.874, 7.951, 23.506], [3.211, 2.695, 22.394], [3.213, 4.945, 14.348], [0.89, 0.336, 16.172], [0.85, 1.043, 13.785], [7.687, 7.07, 13.366], [1.896, 7.164, 14.886], [7.262, 8.107, 18.185], [2.928, 9.967, 14.67], [5.797, 7.836, 11.906], [1.36, 4.513, 16.142], [6.906, 2.01, 15.021], [10.003, 4.104, 19.282], [7.524, 1.276, 17.514], [6.294, 1.665, 12.641], [6.082, 10.073, 16.002], [9.652, 8.174, 19.021], [0.978, 0.614, 20.044], [5.419, 5.418, 14.972], [8.804, 8.802, 14.322]]}, "structure_after_r2SCAN": {"cell_angstrom": [10.5, 10.5, 29.0], "elements": "Si O O O O Si O Si O O O O O O O O Si O O O O Si Si O Si Si Si Si O O O O O O O O O Si O O O Si Si O O O Si O Si Si Si Si O O Si O O O O O O O Si Si O O Si Si O Si O O Hf O O O Hf O O Hf O Hf Hf Hf O O O Hf Hf Hf O O O O O O O O O O O Hf O Hf Hf O O O Hf Hf O Hf O Hf O O O O O Hf Hf O O O O O Hf O O O O Hf Hf O Hf O O O O O O O Hf Hf O O Ca O O O O La O O La O La O La Ca Ca Ca", "tags": "111110011001101000000000011101110111111111001001100110110110101100000001212111111121211212121212122122221121111111212222212221112212211122221222111111111111111111", "positions_angstrom": [[2.51, 9.838, 10.864], [4.307, 1.361, 13.581], [7.499, 9.683, 12.515], [2.226, 8.275, 10.77], [3.92, 10.408, 10.232], [8.188, 0.898, 6.719], [1.486, 5.811, 5.07], [3.714, -0.114, 13.416], [2.163, 6.132, 12.246], [5.612, 6.841, 7.067], [10.018, 4.666, 8.33], [8.292, 3.383, 9.837], [1.225, 3.589, 13.39], [2.063, 1.444, 7.69], [8.81, 9.094, 10.279], [3.98, 1.221, 5.742], [5.26, 0.381, 6.312], [0.76, 6.857, 7.386], [5.217, 0.581, 7.913], [10.128, 4.132, 5.823], [8.543, 2.496, 7.046], [6.962, 6.324, 7.865], [1.515, 7.2, 5.98], [6.756, 0.891, 5.907], [4.861, 9.972, 9.021], [2.606, 6.66, 10.739], [9.388, 2.26, 10.242], [7.116, 0.308, 15.993], [9.312, 0.175, 5.745], [5.963, 3.144, 10.884], [7.275, 5.417, 11.355], [4.188, 6.599, 10.589], [3.102, 7.544, 6.193], [10.059, 9.79, 12.667], [4.401, 6.817, 13.59], [2.412, 10.496, 12.344], [6.274, 9.414, 9.672], [2.062, 3.688, 14.774], [1.372, 0.068, 10.013], [10.235, 1.67, 8.994], [6.5, 5.306, 9.058], [7.929, 5.279, 12.848], [1.259, 4.335, 5.784], [4.125, 8.691, 8.328], [1.662, 5.866, 9.627], [7.865, 5.227, 7.0], [2.407, 1.551, 6.06], [9.495, 4.928, 12.564], [10.243, 3.512, 12.762], [0.943, 5.465, 8.207], [9.067, 4.085, 7.079], [7.786, 9.163, 9.029], [8.624, -0.298, 15.652], [0.387, 9.993, 7.609], [8.828, 10.014, 11.662], [9.487, 2.458, 13.748], [1.448, 0.438, 5.364], [8.606, 1.06, 11.065], [4.825, 9.523, 12.677], [7.754, 7.709, 8.298], [10.466, 2.844, 11.302], [8.077, 10.421, 8.064], [6.918, 4.241, 10.244], [2.909, 6.245, 13.682], [0.643, 8.482, 5.427], [5.111, 9.277, 5.988], [0.287, 9.986, 5.986], [4.492, 8.036, 6.871], [2.027, 2.975, 5.326], [0.948, 0.635, 8.611], [1.867, 4.512, 7.287], [3.113, 8.149, 17.335], [8.338, 9.146, 22.409], [6.816, 4.173, 16.358], [4.457, 9.139, 23.895], [8.527, 2.077, 20.199], [4.251, 0.375, 19.728], [1.082, 6.194, 18.286], [9.419, -0.286, 18.814], [4.21, 3.819, 19.727], [7.845, 6.082, 20.195], [6.38, 7.584, 20.164], [0.503, 0.384, 23.506], [1.815, 8.675, 15.938], [7.223, 0.397, 22.126], [0.721, 1.807, 18.422], [3.097, 5.484, 20.248], [5.754, 0.392, 23.519], [8.273, 3.325, 15.323], [3.095, 5.63, 22.415], [5.876, 4.584, 19.095], [1.648, 9.132, 23.933], [9.324, 2.609, 16.872], [4.457, 5.633, 23.896], [5.787, 1.67, 19.751], [1.649, 5.629, 23.933], [3.384, 0.464, 17.925], [6.902, 5.645, 23.947], [1.652, 2.13, 23.932], [3.379, 3.445, 17.973], [4.507, 3.889, 21.931], [0.505, 7.382, 23.51], [4.503, 0.387, 21.934], [0.504, 3.882, 23.509], [2.372, 1.962, 17.261], [3.231, 9.205, 20.33], [4.46, 2.141, 23.888], [7.162, 4.029, 13.578], [9.722, 0.676, 17.153], [2.588, 7.298, 19.249], [1.012, 8.497, 19.551], [7.407, 0.481, 19.508], [2.372, 2.172, 15.227], [0.111, 5.825, 16.444], [9.75, 0.396, 21.922], [5.756, 9.585, 19.099], [9.754, 7.39, 21.926], [4.507, 7.381, 21.937], [9.707, 9.145, 23.88], [5.754, 3.892, 23.521], [8.34, 5.645, 22.414], [4.709, 7.231, 19.093], [7.225, 7.393, 22.129], [6.903, 2.143, 23.941], [6.9, 9.143, 23.938], [5.65, 6.557, 16.524], [6.947, 5.521, 17.794], [7.827, 9.067, 20.4], [1.976, 0.382, 22.118], [9.708, 5.64, 23.888], [9.074, 5.414, 17.844], [8.338, 2.146, 22.41], [3.093, 9.133, 22.416], [9.281, 5.061, 15.197], [5.262, 8.29, 17.362], [10.414, 7.837, 16.174], [9.752, 3.894, 21.925], [1.981, 7.38, 22.125], [7.225, 3.898, 22.13], [1.977, 3.881, 22.12], [3.125, 2.058, 20.322], [9.711, 2.142, 23.882], [5.756, 7.389, 23.524], [3.093, 2.133, 22.411], [3.256, 4.713, 14.333], [0.87, 0.023, 16.2], [0.789, 0.815, 13.84], [7.531, 6.695, 13.513], [1.919, 6.932, 14.798], [7.137, 7.599, 18.22], [2.922, 9.702, 14.662], [5.796, 7.655, 11.878], [1.33, 4.276, 16.079], [6.963, 1.576, 14.996], [9.865, 3.635, 19.297], [7.44, 0.829, 17.521], [6.276, 1.518, 12.579], [6.0, 9.65, 16.031], [9.543, 7.658, 19.103], [0.839, 0.139, 20.073], [5.504, 5.206, 14.796], [8.842, 8.442, 14.248]]}, "run_times": ["melt and quench of 2 cells with the learned potential PET-MAD, 64 runs (162 atoms): 2,109 to 5,651 s each on 4 vCPUs (AMD EPYC, Intel Xeon).", "r²SCAN relaxation, 128 runs (162 atoms): 99 to 1,797 s each on 16 vCPUs (AMD EPYC, Intel Xeon).", "HSE06 single point, 4 runs (162 atoms): 420 to 709 s each on 16 vCPUs (AMD EPYC)."]}